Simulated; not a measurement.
{"formula": "Sr4CuTi3O12", "space_group": "Im-3m", "property": "relaxed structure and formation energy", "method": {"name": "r²SCAN", "program": "dft", "known_error": "On oxides and halides in our tests, it missed measured formation enthalpies by 0.07 eV per atom and volumes by 1% on average. Its competing phases and elements may have used any of our builds. Put on one zero, their energies agreed within 0.13 meV per atom in nine of ten, but about one magnetic run in fifty ended in another state."}, "notes": ["A learned potential took the relaxation's first steps, and DFT finished it. No distortion of lower symmetry was looked for, except any that an order of spins or orbitals brings, so the crystal may be unstable against one.", "The hull is built from a list of measured and predicted phases of these elements, in the same method. Most of those were relaxed by a learned potential and then loosely by DFT, which in a few left the potential's cell as it was.", "In our tests the cohesive energies of 22 transition metals missed by 0.4 eV per atom on average, and a compound carries its elements' errors in proportion.", "The states at the Fermi level are averaged over about 0.1 eV.", "A label such as O1 counts that element's sites, in the structure's order.", "The formation energy is relative to fcc Sr (ferromagnetic in r²SCAN, unlike the real metal; the moments lower that metal by about 8 meV per Sr atom), fcc Cu, ω-Ti (lower in r²SCAN than its usual form) and O₂ molecules.", "Our list of phases has no other structure of this formula, so none was compared.", "Without a U, r²SCAN can turn an insulating oxide or halide with moments into a metal.", "r²SCAN can give a metal moments that are too large, or that the real one lacks, and can choose the wrong order."], "caution": "Some of these results are doubtful; see the notes after them.", "values": {"formation_energy_eV_per_atom": -2.948, "energy_above_hull_meV_per_atom": 56, "cohesive_energy_eV_per_atom": 5.91, "band_gap_eV": 0.0, "states_at_fermi_level_per_eV_per_atom": 0.29, "unenhanced_sommerfeld_coefficient_mJ_per_K2_per_mol_of_atoms": 0.68, "density_g_per_cm3": 5.29, "volume_Å3_per_atom": 11.76, "magnetic_order": "ferromagnetic", "kind_of_order_is_decided_in_this_method": false, "net_moment_μB_per_formula_unit": 1.44, "dimensions_of_bonding": 3, "is_polar": false, "nearest_neighbours_Å": {"Ti–O": 1.94, "Cu–O": 1.95, "Sr–O": 2.75}, "neighbours": {"Sr": "12 O at 2.75 Å [SrO₁₂ cuboctahedron]", "Cu": "6 O at 1.95 Å [CuO₆ octahedron]", "Ti": "6 O at 1.94 Å [TiO₆ octahedron]", "O1": "2 Ti at 1.94 Å (180° apart) and 4 Sr at 2.75 Å", "O2": "1 Ti at 1.94 Å, 1 Cu at 1.95 Å (Ti–O–Cu 180°) and 4 Sr at 2.75 Å"}, "shortest_distances_of_other_pairs_Å": {"Sr–Cu": 3.37, "Sr–Ti": 3.37, "Sr–Sr": 3.89, "Cu–Ti": 3.89, "Ti–Ti": 3.89}, "lowest_mixture_of_other_formulas": [{"formula": "SrTiO3", "space_group": "I4/mcm", "share_of_atoms": 0.75, "formation_energy_eV_per_atom": -3.454, "structure_is_from": "the Materials Project"}, {"formula": "SrCu2O4", "space_group": "I4_1/a", "share_of_atoms": 0.175, "formation_energy_eV_per_atom": -1.467, "structure_is_by_analogy": true}, {"formula": "SrO2", "space_group": "C2/c", "share_of_atoms": 0.075, "formation_energy_eV_per_atom": -2.097, "structure_is_from": "OQMD"}], "energy_above_that_mixture_meV_per_atom": 56}, "structure": {"cell": {"a": 7.778}, "sites": [["Sr", "8c", 0.25, 0.25, 0.25], ["Cu", "2a", 0, 0, 0], ["Ti", "6b", 0, 0.5, 0.5], ["O", "12d", 0.25, 0, 0.5], ["O", "12e", 0.2504, 0, 0]], "relaxed_in": "r²SCAN", "before_relaxation": {"source": "a calculated one from the Alexandria database", "space_group": "Im-3m", "cell": {"a": 7.86}, "sites": [["Sr", "8c", 0.25, 0.25, 0.25], ["Cu", "2a", 0, 0, 0], ["Ti", "6b", 0, 0.5, 0.5], ["O", "12d", 0.25, 0, 0.5], ["O", "12e", 0.2518, 0, 0]]}}, "notes_on_the_results": {"notes": ["Through its 12 O, Sr shares faces with 6 Sr, 2 Cu and 6 Ti, and corners with 12 Sr. Through its 6 O, Cu shares faces with 8 Sr, and corners with 6 Ti. Through its 6 O, Ti shares faces with 8 Sr, and corners with 2 Cu and 4 Ti (Ti–O–Ti 180°).", "The SrO₂ in the mixture lies 9 meV per atom below a measured form, which is in space group I4/mmm (COD 1010114).", "The magnetic order is undecided, since the lowest states are too close to rank with confidence.", "Its Fermi level lies about 1.5 eV below a gap of about 1.4 eV, with 3 holes between them for every 20 atoms."]}, "run_times": {"relaxation_and_ground_state": ["The learned potential PET-MAD, first guess at the structure, which DFT may not use (20 atoms): 18 s on 4 vCPUs (AMD EPYC).", "r²SCAN single point, 15 runs (20 atoms): from 5 s (5×5×5 k-mesh, light settings) to 12 s (4×4×4 k-mesh, spin-polarised, light settings) on 4 vCPUs (AMD EPYC), summing to 2.4 min.", "r²SCAN single point, 9 runs (spin-polarised): from 8 s (40 atoms, 54 k-points, light settings) to 97 s (40 atoms, 256 k-points) on 16 vCPUs (AMD EPYC), summing to 3.2 min.", "r²SCAN relaxation, 2 runs (spin-polarised): 15 s (20 atoms, 6×6×6 k-mesh, 4 steps) and 64 s (40 atoms, 96 k-points, 6 steps) on 16 vCPUs (AMD EPYC).", "r²SCAN single point with band energies, 3 runs (20 atoms, 8×8×8 k-mesh, spin-polarised): from 12 s (bands at 2 k-points) to 16 s (bands at 50 k-points) on 16 vCPUs (AMD EPYC), summing to 41 s.", "Together these used 94 vCPU-minutes."]}}